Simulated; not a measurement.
{"formula": "ScTiCo", "space_group": "P-62m", "property": "orbital make-up of the electronic states", "method": {"name": "r²SCAN, with Löwdin's projections of the states", "program": "our DFT code", "known_error": "In our tests on 61 crystals, our DFT code and VASP agreed within 0.05 eV on a centre and 1 point on a share nine times in ten, but another choice of orbitals often changes a share by 10 to 60% of itself, and typically moves a centre by 0.1 eV, or by 0.3 for an early metal's d and 0.7 for a metal's p."}, "notes": ["Our DFT code projects the states on free atoms' orbitals, made orthogonal by Löwdin's method, and our own script averages over energy, so counts and shares are approximate.", "A shell's centre is the mean energy of the middle 80% of its filled states, over all its element's atoms, and its marks are the means around their 10% and 90% points. Its count includes its share of the bonds, so a formally empty shell has one too.", "Energies are from the Fermi level, and states are counted down to −12 eV, or −17 for Sc 3d and Ti 3d. A shell may have gaps between its marks, so its centre is a mean and needn't be a level. Weight in a distant band can pull a mark far out, and the centre too.", "Densities of states are of both spins, and are converged to about 5%, except beside narrow peaks and in dips. Those at the Fermi level are averaged over about 0.1 eV, so beside a steep edge they take in its tail.", "The rest of the states lies in shells that aren't named, such as most elements' outer s, or in no orbital, as between the atoms. Most metals' empty p shells aren't projected on, so their neighbours' counts and shares take in part of that weight.", "The d shell of Sc is wide enough to take in part of the neighbours' states, so its weight in the filled states and at the Fermi level can be too high.", "The remaining notes are on the crystal's structure and ground state.", "r²SCAN puts the magnetic metals Cr, Fe and Co too low in energy beside many of their compounds, so one that has been made can seem unstable, most of all where that element is among its competing phases."], "values": {"filled_shells": {"Sc 3d": {"electrons_per_atom": 1.9, "centre_eV": -1.6, "lower_mark_eV": -3.1, "upper_mark_eV": -0.2}, "Ti 3d": {"electrons_per_atom": 3.0, "centre_eV": -1.56, "lower_mark_eV": -2.9, "upper_mark_eV": -0.2}, "Co 3d": {"electrons_per_atom": 7.9, "centre_eV": -1.73, "lower_mark_eV": -2.6, "upper_mark_eV": -1.0}}, "states_at_the_fermi_level_per_eV_per_atom": 1.14, "mean_states_per_eV_per_atom_in_ranges_from_the_fermi_level": {"−1.5 to 0 eV": 1.21, "−0.3 to 0 eV": 1.13, "0 to 0.3 eV": 0.89, "0 to 1.5 eV": 1.12}, "shares_at_the_fermi_level_percent": {"Ti 3d": 38, "Sc 3d": 25, "Co 3d": 17, "the rest": 20}, "states_at_the_fermi_level_per_eV_per_atom_of_its_element": {"Sc 3d": 0.85, "Ti 3d": 1.29, "Co 3d": 0.57}}, "structure": {"cell": {"a": 6.253, "c": 4.353}, "sites": [["Sc", "3f", 0.4136, 0, 0], ["Ti", "3g", 0.7382, 0, 0.5], ["Co", "1a", 0, 0, 0], ["Co", "2d", "1/3", "2/3", 0.5]], "relaxed_in": "r²SCAN", "starting_structure": "a calculated one from the Alexandria database"}, "ground_state": {"method": "r²SCAN", "program": "our DFT code", "energy_above_hull_meV_per_atom": 107, "magnetic_order": "none"}, "notes_on_the_results": {"notes": ["Within 1.5 eV of the Fermi level the density of states, per eV and atom and averaged over about 0.1 eV, is highest (3.36) at the lower end of that range. Within 1.5 eV of the Fermi level it is lowest (0.38) at +0.50 eV.", "The remaining notes are on the crystal's structure and ground state.", "Another structure of this formula, one from our own calculations in space group Pnma, lies 46 meV per atom below the crystal."]}, "run_times": {"this_property": ["Our DFT code, r²SCAN single point with density of states (9 atoms, 392 k-points, 2,160-point k-mesh for the density of states): 86 s on 4 vCPUs (AMD EPYC)."]}}